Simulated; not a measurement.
{"formula": "Ti3Al5", "space_group": "I4/mmm", "property": "plasma frequency and Fermi velocity", "method": {"name": "r²SCAN", "program": "The DFT code and BoltzTraP2 26.3.1", "known_error": "In our tests on 28 metals, its plasma frequencies missed the measured ones by 13% in the median and were mostly too high, most of all in the magnets Fe and FeSn, at 1.7 and 2.6 times the measured."}, "notes": ["BoltzTraP2 interpolated the bands from 387 irreducible k-points. The sums over the Fermi surface are at 300 K, without spin–orbit coupling. The plasma frequency is Drude's, unscreened. All electrons are taken to have one mean free path λ, which isn't calculated. Correlations that make electrons heavier are left out."], "structure": {"cell": {"a": 3.928, "c": 16.369}, "sites": [["Ti", "2a", 0, 0, 0], ["Ti", "4e", 0, 0, 0.2432], ["Al", "2b", 0, 0, 0.5], ["Al", "8g", 0, 0.5, 0.1257]], "relaxed_in": "r²SCAN", "starting_structure": "a calculated one from the Alexandria database"}, "values": {"plasma_frequency_eV": 3.74, "rms_fermi_velocity_1e5_m_per_s": 4.01, "resistivity_times_mean_free_path_1e-16_ohm_m2": 15.1, "lowest_plasma_frequency_eV": 2.96, "highest_plasma_frequency_eV": 4.07, "resistivity_times_mean_free_path_along_best_axis_1e-16_ohm_m2": 13.0, "resistivity_times_mean_free_path_along_worst_axis_1e-16_ohm_m2": 22.1}, "ground_state": {"method": "r²SCAN", "program": "dft", "energy_above_hull_meV_per_atom": 8, "magnetic_order": "none"}, "notes_on_the_results": {"notes": ["The plasma frequency is 4.07 eV in the ab plane and 2.96 along c, with a root mean square of 3.74. On their own k-mesh, these sums have 0.53 states per eV and atom at the Fermi level.", "The resistivity times λ is 13.0 × 10⁻¹⁶ Ω m² in the ab plane and 22.1 along c, with a harmonic mean of 15.1."]}, "run_times": {"this_property": ["r²SCAN single point with band energies, 2 runs (8 atoms, 400 k-points): 10 s (bands at 65 k-points) and 13 s (bands at 157 k-points) on 4 vCPUs (AMD EPYC).", "r²SCAN single point with band energies, 3 runs (8 atoms, 400 k-points): from 6 s (bands at 387 k-points) to 9 s (bands at 320 k-points) on 16 vCPUs (AMD EPYC), summing to 23 s.", "BoltzTraP2, band interpolation and Boltzmann transport, 3 runs (8 atoms, 5 bands): from 4 s (65 irreducible k-points) to 4 s (387 irreducible k-points) on 4 vCPUs (AMD EPYC), summing to 12 s.", "Together these used 8.5 vCPU-minutes."]}}